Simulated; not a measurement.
{"formula": "MgPd2Sn", "space_group": "Fm-3m", "property": "optical response and colour of a metal", "method": {"name": "r²SCAN", "program": "dft", "known_error": "In our tests on 21 metals, its reflectance near 633 nm missed the measured one by 4 percentage points in the median, but by 19 to 28 in copper, TiN and AuAl₂, and in an earlier test by 38 in VN."}, "notes": ["The spectrum is that of independent particles, without local fields or spin–orbit coupling. The free electrons' damping isn't calculated, but taken as 0.1 eV. The transitions between bands are smeared by 0.1 eV, and their lifetimes, which would smooth peaks and dips, are left out.", "A reflectance is a flat surface's at normal incidence, and the colour is that of its mirror reflection in daylight. They and ε are means over polarisations. The film is free-standing and has that mean ε, and the sunlight is AM1.5G. The sphere is far smaller than the wavelength, and a value for a range is a mean over photon energy. The dip is the lowest clear local minimum from 390 to 750 nm, and its place is only rough.", "The lowest plasmon is taken as the first energy at which ε₁ rises through zero with an ε₂ under 2, or under 5 if that zero is sharp. The strongest peak of energy loss can lie far higher."], "values": {"unscreened_plasma_energy_of_free_electrons_eV": 7.56, "lowest_plasmon_eV": 2.26, "interband_onset_eV": null, "width_of_clear_window_above_plasmon_eV": 0.0, "reflectance_percent": {"450 nm": 33, "550 nm": 23, "633 nm": 74, "650 nm": 80}, "permittivity_at_633_nm": {"ε1": -4.8, "ε2": 2.1}, "dip_in_reflectance": {"wavelength_nm": 520, "reflectance_percent": 14}, "interband_ε2": {"0.5 eV": 18, "0.75 eV": 4.1, "1 eV": 1.9, "1.25 eV": 1.0, "1.5 eV": 0.66, "2 eV": 1.5, "3 eV": 12, "5 eV": 6.2}, "plasmonic_quality_−ε1/ε2_at_633_nm": 2.3, "colour_CIELAB": {"L*": 65, "a*": 43, "b*": 5, "C*": 43}, "sunlight_absorbed_by_an_opaque_piece_percent": 29, "daylight_through_a_10_nm_film_percent": 74, "absorption_of_a_small_sphere_in_water_um2_per_um3": {"400 to 700 nm": 30, "700 to 1350 nm": 1.9}, "mean_interband_ε2_from_800_to_2500_nm": 3.3}, "structure": {"cell": {"a": 6.44}, "sites": [["Mg", "4a", 0, 0, 0], ["Pd", "8c", 0.25, 0.25, 0.25], ["Sn", "4b", 0.5, 0.5, 0.5]], "relaxed_in": "r²SCAN", "starting_structure": "a calculated one from the Open Quantum Materials Database"}, "ground_state": {"method": "r²SCAN", "program": "dft", "energy_above_hull_meV_per_atom": 0, "magnetic_order": "none"}, "notes_on_the_results": {"notes": ["With the transitions between bands, the lowest plasmon lies at 2.26 eV, where the mean ε₁ rises through zero and ε₂, with the free electrons' part, is 2.6. With such a loss a zero counts only if its width is under a fifth of its energy, and this one's width is 0.35 eV.", "Up to 8 eV, the mean ε₂ of the transitions between bands has local peaks of 13 at 3.3 eV and 6.5 at 7.4 eV. It is already over 1 at 0.3 eV, the lowest energy that is looked at, so no onset is given. But it falls under 1 higher up. Counting only energies below 5 eV, it stays there longest from 1.26 eV, and that stretch ends at 1.88 eV. It is over 1 at the plasmon, so no clear window, in which it would stay under 1, opens there.", "Between 0.5 and 5 eV, a small sphere of it in water absorbs with its most prominent peak at 2.02 eV, where its cross-section for each volume is 97 μm² per μm³ and ε is −3.7 + 2.2i. The sphere's plasmon needs ε₁ near −3.5 and a small ε₂."]}, "run_times": {"this_property": ["r²SCAN single point with independent-particle optics (4 atoms, 1,024 k-points, 31 empty bands, k·p interpolation between the k-points): 1.8 min on 4 vCPUs (AMD EPYC)."]}}